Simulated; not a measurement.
{"formula": "Zr2Ta3Fe", "space_group": "R-3m", "property": "magnetocrystalline anisotropy and orbital moments", "method": {"name": "r²SCAN with spin–orbit coupling, in the projected form, by second variation, summed by tetrahedra", "program": "dft", "known_error": "On 20 ferromagnetic metals in our tests, given their measured structures and orders, it had the measured easy direction for 16 and the anisotropy constant within a factor of two for 10, but another order can reverse its sign. r²SCAN has no unique form for spins that can tilt. On 60 random magnets with small cells, in the DFT code but with smearing, older PAW data and coarser k-meshes, the spin–orbit part in its multicollinear form, which we trust less, differed from the projected form's by a median of 21%, and had the other sign for 6. In the projected form, second variation came within 10% of self-consistent runs for 56 of the 58 of those that had both."}, "notes": ["In the calculated order, spins are opposed in all of the Fe–Fe pairs at 5.26 Å and in none at 5.59 Å. The real crystal's pattern can be another.", "With so heavy an element, second variation can be a third off a self-consistent result.", "The anisotropy is for 0 K, and includes the dipolar energy. We haven't tested the orbital moments against measurements.", "The remaining notes are on the crystal's structure and ground state.", "r²SCAN puts the magnetic metals Cr, Fe and Co too low in energy beside many of their compounds, so one that has been made can seem unstable, most of all where that element is among its competing phases.", "r²SCAN can give a metal moments that are too large, or that the real one lacks, and can choose the wrong order."], "structure": {"cell": {"a": 5.593, "c": 12.45}, "sites": [["Zr", "6c", 0, 0, 0.3754], ["Ta", "9d", 0.5, 0, 0.5], ["Fe", "3a", 0, 0, 0]], "relaxed_in": "r²SCAN", "starting_structure": "a guess, made by putting other elements into another crystal's structure, and relaxing or resizing it with learned potentials"}, "values": {"anisotropy_constant_MJ_per_m3": 1.0, "anisotropy_energy_meV_per_magnetic_atom": 0.7, "easy_axis": "c", "direction_is_clear_of_the_k_point_error": true, "orbital_moments_μB": {"spins along c": {"Zr": -0.022, "Fe": 0.027}, "spins along a": {"Zr": -0.017, "Fe": 0.019}}}, "ground_state": {"method": "r²SCAN", "program": "dft", "energy_above_hull_meV_per_atom": 18, "magnetic_order": "antiferromagnetic"}, "notes_on_the_results": {"notes": ["Spin–orbit coupling is added to the collinear state by second variation. In r²SCAN the spin moments within atomic spheres are Zr ±0.13, Fe ±1.62 μB.", "The easy axis is c. Spins at right angles to it, along a, cost 0.70 meV per magnetic atom more, so K = 1.00 MJ/m³, to within about 0.03 from the k-points and how they are summed.", "In meV per magnetic atom, the energy along a less that along c is made of +0.71 from spin–orbit coupling in second variation with smearing, +0.00 from removing the smearing and +0.00 from the dipolar fields between the atoms (without a sample's shape). Half the change in each element's spin–orbit energy is Zr +0.14, Ta +0.48, Fe +0.24. That splits what two elements cause together equally between them, and would add up to the first part if second order were exact.", "Orbital moments are means over a site's atoms, projected on orthogonalised (Löwdin) atomic orbitals, in second variation, and positive where parallel to the atom's spin.", "The dipolar part is summed over the spin density of the run without spin–orbit coupling. It leaves out each atom's field on itself, taking an atom to be all the points that lie nearest to it.", "In its projected form, r²SCAN sees the spin density only along the direction that is being tested, so a tilt of the spins away from that direction has no exchange field.", "The finest k-mesh has 1,568 points. The directions' energies are summed on it by tetrahedra, which have no smearing but converge more slowly with the k-mesh. The density, the spin and orbital moments and the elements' shares have a Gaussian smearing of 0.1 eV. The PAW data and the cutoff, of 561 eV, are the defaults of the DFT code."]}, "run_times": {"this_property": ["r²SCAN single point (12 atoms, 196 k-points, spin-polarised): 50 s on 4 vCPUs (Intel Xeon).", "NumPy and SciPy, dipolar sum over the spin density: 6 s on 4 vCPUs (Intel Xeon).", "r²SCAN single point with force-theorem magnetic anisotropy, continued from the converged state (12 atoms, 196 k-points, 1,568-point k-mesh for the non-self-consistent bands, spin-polarised): 6.0 min on 4 vCPUs (Intel Xeon).", "Together these used 28 vCPU-minutes."]}}